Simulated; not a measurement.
{"formula": "AuIn2", "space_group": "Fm-3m", "property": "the elastic constants, and the bulk, shear and Young's moduli", "method": {"name": "small strains, starting from the crystal as relaxed in r²SCAN+rVV10", "program": "our DFT code", "run_in": "r²SCAN+rVV10", "as_run": ["Our DFT code strained the relaxed crystal, in r²SCAN+rVV10."], "in_general": "The cell is strained slightly along each independent direction, its atoms are relaxed, and the elastic constants are read from the stresses, in the ground state's own method and magnetic order. The moduli are Hill's means for a dense polycrystal at 0 K. They say how a perfect crystal gives at first, and nothing of when it yields or breaks. Our DFT code, VASP or ABINIT gives the forces and stresses, and our own scripts fit the constants to them. Outside our DFT code they also relax the atoms, and they correct VASP's stress for its cutoff."}, "notes": ["Our DFT code strained the relaxed crystal, in r²SCAN+rVV10."], "values": {"bulk_modulus_in_GPa": 76, "shear_modulus_in_GPa": 23, "Young's_modulus_in_GPa": 64}, "structure": {"cell": {"a": 6.526}, "sites": [["Au", "4a", 0, 0, 0], ["In", "8c", 0.25, 0.25, 0.25]], "relaxed_in": "r²SCAN+rVV10", "starting_structure": "a measured one from the Crystallography Open Database"}, "notes_on_the_results": {"notes": ["Elastic constants in GPa (atoms relaxed under strains of about 2%): C₁₁ = 103, C₁₂ = 63.2, C₄₄ = 26.2.", "A polycrystal, by Hill's mean: bulk modulus 76.4 GPa, shear modulus 23.4 GPa, Young's modulus 63.7 GPa, Poisson's ratio 0.36."]}, "run_times": {"this_calculation": ["Our DFT code, r²SCAN+rVV10 relaxation in a fixed cell for the elastic constants, 2 runs (3 atoms, 16×16×16 k-mesh, 3 steps): 17 to 22 s each on 16 vCPUs (AMD EPYC)."]}}